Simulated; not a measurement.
{"formula": "Tl2NiI6", "space_group": "C2/m", "property": "band gap", "method": {"name": "HSE06, without phonons or spin–orbit coupling", "program": "dft", "known_error": "In our tests HSE06 left no gap in two magnets that are measured to have one of about 1 eV or more."}, "notes": ["The calculation keeps the crystal's symmetry, so it could miss a gap that needs orbitals or charges to order, or atoms to pair.", "The remaining notes are on the crystal's structure and ground state.", "r²SCAN+U+rVV10 can choose the wrong magnetic order, or give one to a crystal that really has none."], "caution": "The crystal's structure or ground state is in some doubt; see the notes after the results.", "values": {"band_gap_eV": 0.0, "sizes_of_the_largest_moments_within_atomic_spheres_μB": {"Ni": 1.17, "I": 0.16}}, "structure": {"cell": {"a": 12.723, "b": 7.706, "c": 7.979, "beta": 127.08}, "sites": [["Tl", "4i", 0.2512, 0, 0.7416], ["Ni", "2a", 0, 0, 0], ["I", "4i", 0.259, 0, 0.3048], ["I", "8j", 0.0297, 0.2418, 0.7944]], "relaxed_in": "r²SCAN+U+rVV10 (U = 2.4 eV on Ni)", "starting_structure": "a calculated one from the Alexandria database"}, "ground_state": {"method": "r²SCAN+U+rVV10", "program": "dft", "energy_above_hull_meV_per_atom": 118, "band_gap_eV": 0.0, "band_gap_with_spin_orbit_eV": 0.0, "magnetic_order": "ferrimagnetic"}, "notes_on_the_results": {"notes": ["It isn't counted as a half-metal in HSE06: the minority spin has a gap of 1.76 eV, but the Fermi level lies at or beyond its lower edge.", "The remaining notes are on the crystal's structure and ground state.", "The crystal comes out as a metal with its U, which suits insulators: a U favours moments, and an order of charges or orbitals that would open a gap can be missed.", "Spin–orbit coupling takes the ground state's density of states at the Fermi level from 0.49 to 0.59 per eV per atom."]}, "run_times": {"this_property": ["HSE06 single point with band energies (9 atoms, 60 k-points, bands at 10 k-points, spin-polarised): 93 s on 16 vCPUs (Intel Xeon).", "HSE06 single point with band energies (9 atoms, 60 k-points, bands at 10 k-points, spin-polarised): 75 s on 32 vCPUs (Intel Xeon).", "PBEsol+U single point, 6 runs (9 atoms, 2×2×2 k-mesh, spin-polarised): 10 to 18 s each on 4 vCPUs (Intel Xeon), summing to 82 s.", "PBEsol+U search for the lowest filling of the orbitals (9 atoms, 2×2×2 k-mesh, spin-polarised, light settings): 20 s on 4 vCPUs (Intel Xeon).", "Together these used 72 vCPU-minutes."]}}